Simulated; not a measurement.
{"formula": "LaAgTe2", "space_group": "P2/m", "property": "Bader charges", "method": {"name": "r²SCAN+rVV10, with Bader's analysis of the density", "program": "our DFT code", "known_error": "In our tests on over 100 crystals, our DFT code's and VASP's mean charges of an element differed by 0.01 e in the median, and by about 0.3 e at most, in perchlorates, where our DFT code's match a calculation with all the electrons."}, "notes": ["A Bader charge is not an oxidation state: in a salt it's usually smaller, and in an alloy it also counts how the atoms share the space.", "Our own script averages the atoms' charges, and gives any maximum of the density on a bond between two like atoms of a non-metal or metalloid to those atoms.", "The values leave out spin–orbit coupling.", "The remaining notes are on the crystal's structure and ground state.", "r²SCAN+rVV10 puts Cu's and Ag's filled d levels too high, so such a compound's gap is typically 0.6 to 1.1 eV too narrow, and can close.", "With spin–orbit coupling a gap in r²SCAN+rVV10 is usually too narrow, so it needn't be nearer the real one than the gap without."], "structure": {"cell": {"a": 7.242, "b": 4.625, "c": 7.984, "beta": 91.77}, "sites": [["Ag", "2m", 0.3612, 0, 0.3456], ["La", "1a", 0, 0, 0], ["La", "1f", 0, 0.5, 0.5], ["Te", "2m", 0.2483, 0, 0.6791], ["Te", "2n", 0.2538, 0.5, 0.1674]], "relaxed_in": "r²SCAN+rVV10", "starting_structure": "a calculated one, made by putting other elements into a structure from the Materials Project or the Crystallography Open Database and relaxing it with the learned potential PET-OMat"}, "values": {"mean_charges_e": {"Ag": 0.12, "La": 1.71, "Te": -0.92}, "mean_basin_volumes_Å3": {"Ag": 23.3, "La": 23.3, "Te": 43.4}}, "ground_state": {"method": "r²SCAN+rVV10", "program": "our DFT code", "energy_above_hull_meV_per_atom": 68, "magnetic_order": "none"}, "notes_on_the_results": {"notes": ["The remaining notes are on the crystal's structure and ground state.", "Another structure of this formula, one from Alexandria in space group P2_1/c, lies 62 meV per atom below the crystal."]}, "run_times": {"this_property": ["Our DFT code, r²SCAN+rVV10 single point with Bader charges (8 atoms, 144 k-points): 33 s on 4 vCPUs (AMD EPYC)."]}}